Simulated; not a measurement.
{"property": "binding energies and charge levels of a defect pair", "host": "silicon", "formula": "Si", "space_group": "Fd-3m", "defect": "N on a site of Si next to Zn on a site of Si", "symbol": "N_Si–Zn_Si", "method": "The defects' values and the gaps are calculated by DFT, and not measured. The main ones are the hybrid HSE06's, with r²SCAN's beside them where those were obtained. The program is the DFT code, a plane-wave PAW code, at 420 eV, with one mean-value k-point in each supercell. In every functional the cell is held at r²SCAN's lattice, and the host's sites and the distances between them are r²SCAN's. At each charge r²SCAN relaxed many starts in the small cell (sites, bonds made or broken, spins and random moves), and the best of those in the main cell. HSE06 then relaxed the best few at the charges that might be stable, with further starts where a carrier might settle on one atom. In the main cell the lowest states' energies add r²SCAN's change from that k-point to a 2×2×2 mesh. Charged cells have Kumagai and Oba's correction (Phys. Rev. B 89, 195205), by our own code, with the static permittivity. Band edges are the perfect crystal's in the same functional, a hybrid's from a coarse mesh plus r²SCAN's change to a fine one, and they aren't shifted to the measured gap. As a check of the size, r²SCAN's lowest structures were relaxed again in the large cell. There is no spin–orbit coupling, dispersion term or vibrational energy. Each run's spin is collinear and fixed. Open shells with no net spin were tried only on dangling bonds in a covalent crystal, or where some moments had turned over by themselves. Holes on separate anions were mostly tried only with parallel spins, so their net spin is undecided.", "known_error": "Against 60 measured levels of pairs, most of them in Si and none a deep one in an oxide, this method's HSE06 missed by 0.09 eV on average and by at most 0.42, so close levels or spins may be in the wrong order, and 14 of the 60 came out metastable or at or beyond a band's edge. Against 18 measured binding energies HSE06 missed by 0.21 eV on average and by at most 0.74, nearly always binding too strongly. Other functionals' values weren't checked against measurements. Levels in wide-gap oxides and nitrides are probably less sure, since they move with the share of exact exchange. The large cell moved about 95% of r²SCAN's levels and bindings by 0.09 eV or less, though it tends to move a layered host's further. Searching 61 defects again, with three times the random moves, found a lower state in HSE06 for 5 of them, by 0.2 to 0.5 eV, and at 7 of 183 stable charges.", "definitions": "The two parts are nearest neighbours of their kinds of site, and an interstitial lies beside its partner or on an atom beside it. A binding energy is the separate parts' energy less the pair's, so it's positive where they attract. At a fixed charge the parts share it in the cheapest way that their counted states allow, which may leave a hole (h⁺) or an electron (e⁻) to the crystal. At a given Fermi level each has its own stable charge, and electrons come and go at that level. A neutral defect is the lowest of its neutral state and its charged ones with their carriers given to the crystal, at the band's edge or self-trapped. Each charge has the lowest sites, shape and spin that were found for it, so a level may join states on unlike sites. Levels are thermodynamic. Stable charges, structures and unlabelled values are HSE06's. A level at or just beyond an edge is of a localised state, and may lie inside the real gap, above all where HSE06's is too narrow. Another functional's values are for the same charges, from its own valence band, and may lie outside its own gap. They're left out where no such state was obtained in it, or its lowest isn't counted. A state isn't counted if a carrier has over 30% of its weight spread on the far half of the atoms, so shallow, hydrogen-like levels are missing, and such a donor or acceptor shows as charged across the gap. Nor is one in which the host breaks down at an extreme charge, by joining its anions with more holes than the parts bring or by further atoms leaving their sites, though most that have a milder charge's shape do count, as do most pairs with v_O at +2. Such states weren't searched in full. A state's energy is its cell's less the perfect cell's, with its electrons exchanged at the valence band's top and no reservoir for its atoms. Its nearest atoms are in Å from its middle. An atom's moment is the spin in its share of the cell, which can be a neighbour's dangling bond's. A small v is a vacancy.", "notes_with_values_in_HSE06_unless_they_name_another_method": ["Some of these results are doubtful; see the notes after them."], "band_gap_eV": {"HSE06": 1.14, "r2SCAN": 0.77}, "binding_energies": {"at_fixed_charge": [{"reaction": "N_Si(+1) + Zn_Si(-1) → N_Si–Zn_Si(0)", "binding_eV": {"HSE06": 1.88, "r2SCAN": 1.78, "r2SCAN_in_the_large_cell": 1.77}}, {"reaction": "N_Si(0) + Zn_Si(-1) → N_Si–Zn_Si(-1)", "binding_eV": {"HSE06": 2.09, "r2SCAN": 1.85, "r2SCAN_in_the_large_cell": 1.83}}], "by_fermi_level_in_HSE06": [{"fermi_level": "the valence band's top", "reaction": "N_Si(+1) + Zn_Si(0) + e⁻ → N_Si–Zn_Si(0)", "binding_eV": {"HSE06": 1.56}}, {"fermi_level": "mid-gap", "reaction": "N_Si(0) + Zn_Si(-1) → N_Si–Zn_Si(-1)", "binding_eV": {"HSE06": 2.09}}, {"fermi_level": "the conduction band's bottom", "reaction": "N_Si(-1) + Zn_Si(-2) → N_Si–Zn_Si(-1) + 2 e⁻", "binding_eV": {"HSE06": 1.36}}], "between_neutral_defects_in_HSE06": {"binding_eV": {"HSE06": 2.03}, "with_their_carriers_in_the_crystal": []}, "further_apart_in_r2SCAN": {"charge": -1, "about": "Some pairings beyond nearest neighbours, on the nearest pair's kinds of site, each relaxed once at its spin, with no search. A negative energy means that it's bound more strongly.", "pairings": [{"sites_apart_Å": 3.85, "energy_above_the_nearest_pair_eV": {"r2SCAN": 1.37}}, {"sites_apart_Å": 4.52, "energy_above_the_nearest_pair_eV": {"r2SCAN": 1.68}}, {"sites_apart_Å": 5.45, "energy_above_the_nearest_pair_eV": {"r2SCAN": 1.7}}]}}, "stable_charges_in_HSE06": [0, -1], "charge_transition_levels": [{"transition": "(0/-1)", "above_valence_band_eV": {"HSE06": 0.25, "r2SCAN": 0.09, "r2SCAN_in_the_large_cell": 0.11}, "below_conduction_band_in_HSE06_eV": 0.89}], "levels_at_or_just_beyond_an_edge_in_HSE06": [{"transition": "(+1/0)", "above_valence_band_eV": {"HSE06": -0.07}, "below_conduction_band_in_HSE06_eV": 1.21}], "parts_alone": {"N_Si": {"stable_charges_in_HSE06": [1, 0, -1], "charge_transition_levels": [{"transition": "(+1/0)", "above_valence_band_eV": {"HSE06": 0.47, "r2SCAN": 0.17, "r2SCAN_in_the_large_cell": 0.17}, "below_conduction_band_in_HSE06_eV": 0.68}, {"transition": "(0/-1)", "above_valence_band_eV": {"HSE06": 0.93, "r2SCAN": 0.68, "r2SCAN_in_the_large_cell": 0.67}, "below_conduction_band_in_HSE06_eV": 0.22}]}, "Zn_Si": {"stable_charges_in_HSE06": [0, -1, -2], "charge_transition_levels": [{"transition": "(0/-1)", "above_valence_band_eV": {"HSE06": 0.32, "r2SCAN": 0.18, "r2SCAN_in_the_large_cell": 0.2}, "below_conduction_band_in_HSE06_eV": 0.83}, {"transition": "(-1/-2)", "above_valence_band_eV": {"HSE06": 0.63, "r2SCAN": 0.45, "r2SCAN_in_the_large_cell": 0.46}, "below_conduction_band_in_HSE06_eV": 0.52}], "levels_at_or_just_beyond_an_edge_in_HSE06": [{"transition": "(+1/0)", "above_valence_band_eV": {"HSE06": 0.01, "r2SCAN": -0.06, "r2SCAN_in_the_large_cell": -0.04}, "below_conduction_band_in_HSE06_eV": 1.14}]}}, "states": [{"method": "HSE06, with r²SCAN's change to the finer mesh in its energy", "charge": 1, "stable_for_fermi_levels_eV": null, "net_spin_μB": 0, "structure": "One N lies on a 4-fold site of Si, with 3 Si at 1.91 Å and 1 Zn at 2.27 Å. One Zn lies 0.40 Å from a 4-fold site of Si, with 1 N at 2.27 Å and 3 Si at 2.39 to 2.58 Å. Those two atoms are 2.27 Å apart.", "energy_eV": {"HSE06": -2427.956}, "of_which_Kumagai_Oba_correction_eV": 0.052}, {"method": "HSE06, with r²SCAN's change to the finer mesh in its energy", "charge": 0, "stable_for_fermi_levels_eV": [0.0, 0.25], "net_spin_μB": 1, "structure": "One N lies 0.31 Å from a 4-fold site of Si, with 3 Si at 1.90 Å and 1 Zn at 2.38 Å. One Zn lies on a 4-fold site of Si, with 1 N at 2.38 Å and 3 Si at 2.39 to 2.49 Å. Those two atoms are 2.38 Å apart. Its largest moments, in μB, are 0.20 on Si, 0.18 on Si and 0.13 on Zn.", "energy_eV": {"HSE06": -2428.026}, "of_which_Kumagai_Oba_correction_eV": 0, "nearest_atoms": ["N -0.67 0.70 -0.70", "Zn 0.67 -0.70 0.70", "Si 0.59 1.70 -1.70", "Si -1.68 -0.56 -1.70", "Si -1.68 1.70 0.55", "Si -0.52 -2.17 2.17", "Si 2.28 0.51 2.14", "Si 2.28 -2.15 -0.52"]}, {"method": "HSE06, with r²SCAN's change to the finer mesh in its energy", "charge": -1, "stable_for_fermi_levels_eV": [0.25, 1.14], "net_spin_μB": 0, "structure": "One N lies 0.44 Å from a 4-fold site of Si, with 3 Si at 1.85 to 1.86 Å. One Zn lies on a 4-fold site of Si, with 3 Si at 2.35 to 2.36 Å and 1 N at 2.89 Å. Those two atoms are 2.89 Å apart.", "energy_eV": {"HSE06": -2427.776}, "of_which_Kumagai_Oba_correction_eV": 0.125, "nearest_atoms": ["N -0.83 0.83 0.83", "Zn 0.83 -0.83 -0.83", "Si -1.76 1.76 -0.47", "Si 0.47 1.76 1.76", "Si -1.76 -0.47 1.76", "Si 2.15 -2.14 0.62", "Si -0.62 -2.14 -2.15", "Si 2.15 0.62 -2.15"]}], "search": {"charges_tried": [-3, -2, -1, 0, 1, 2, 3], "r2SCAN_relaxations_in_the_small_cell": 288, "r2SCAN_relaxations_in_the_main_cell": 27, "HSE06_relaxations": 6}, "host_crystal": {"lattice": "relaxed in r²SCAN", "primitive_cell_Å": ["0.0000 2.7221 -2.7221", "-2.7221 -2.7221 0.0000", "0.0000 2.7221 2.7221"], "atoms_Å": ["Si -2.0415 0.6805 -2.0416", "Si -0.6805 2.0416 2.0416"], "static_permittivity_in_r2SCAN_xx_yy_zz": [11.7, 11.7, 11.7], "supercells": {"small": {"atoms": 64, "nearest_image_Å": 10.9}, "main": {"atoms": 216, "nearest_image_Å": 16.3, "matrix": [[-3, -6, -3], [-3, 0, 3], [-3, 0, -3]], "k_point": [0.23, -0.23, -0.25]}, "large": {"atoms": 512, "nearest_image_Å": 21.8}}}, "notes_on_the_results": {"notes_with_values_in_HSE06_unless_they_name_another_method": ["Zn_Si(+1) has another spin within 0.1 eV, so its spin is undecided."]}, "run_times": ["search of many r²SCAN relaxations, four at a time, in the small cell, 11 runs (64 atoms): 484 to 790 s each on 16 vCPUs (AMD EPYC).", "r²SCAN relaxation, in the main cell, 31 runs: 70 to 512 s each on 8 vCPUs (AMD EPYC).", "HSE06 band edges, in the primitive cell (2 atoms): 7 s on 32 vCPUs (AMD EPYC).", "r²SCAN band edges, in the primitive cell, 2 runs (2 atoms): 6 to 14 s each on 32 vCPUs (AMD EPYC).", "HSE06 relaxation, in the main cell, 7 runs: 7 to 22 s each on one H100.", "r²SCAN single point, in the main cell on 2×2×2 k-points, 13 runs: 80 to 263 s each on 16 vCPUs (AMD EPYC).", "r²SCAN single point, in the main cell, 4 runs: 53 to 123 s each on 8 vCPUs (AMD EPYC).", "r²SCAN relaxation, in the large cell: 113 s on 32 vCPUs (AMD EPYC).", "r²SCAN relaxation, in the large cell, 3 runs: 12 to 18 s each on one H100."]}